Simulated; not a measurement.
{"formula": "KAs2", "space_group": "C2/m", "property": "band gap", "method": {"name": "HSE06, without phonons or spin–orbit coupling, but for the values that name the coupling", "program": "dft", "known_error": "In our tests on 150 semiconductors to which it gave 1 to 4 eV, HSE06 missed the measured gap by 0.3 eV on average, and was up to about 1 eV too narrow in ionic ones."}, "notes": ["HSE06's band edges were sought on its k-mesh, at points where the ground state's bands lie at or near their edges, and where its own levels pointed to a narrower gap. So a place that symmetry doesn't fix is usually taken from those bands, and is only rough.", "Coordinates of k are in the reciprocal axes of the conventional cell."], "structure": {"cell": {"a": 12.946, "b": 3.631, "c": 8.913, "beta": 125.53}, "sites": [["K", "4i", 0.1894, 0, 0.1828], ["As", "4i", 0.0682, 0, 0.4447], ["As", "4i", 0.4694, 0, 0.2203]], "relaxed_in": "r²SCAN+rVV10", "starting_structure": "a calculated one from the Alexandria database"}, "values": {"band_gap_eV": 1.1, "gap_type": "indirect", "valence_top_at": "near k = (0, 0.11, 0.5)", "conduction_bottom_at": "zone-boundary point k = (0, 0, 0.5)", "least_direct_gap_eV": 1.19, "least_direct_gap_at": "zone-boundary point k = (0, 0, 0.5)", "band_gap_with_spin_orbit_eV": 1.09}, "ground_state": {"method": "r²SCAN+rVV10", "program": "dft", "energy_above_hull_meV_per_atom": 19, "band_gap_eV": 0.75, "magnetic_order": "none"}, "notes_on_the_results": {"notes": ["At their nearest, the two edges' k-points lie 0.19 Å⁻¹ apart.", "The gap with spin–orbit coupling is HSE06's, less the 0.01 eV that the coupling takes from the gap in r²SCAN on this structure."]}, "run_times": {"this_property": ["HSE06 single point with band energies (6 atoms, 108 k-points, bands at 4 k-points): 34 s on 16 vCPUs (Intel Xeon).", "r²SCAN single point, 2 runs (6 atoms): 6 s (60 k-points) and 19 s (240 k-points) on 4 vCPUs (Intel Xeon).", "r²SCAN single point with band energies (6 atoms, 135 k-points, bands at 220 k-points): 7 s on 16 vCPUs (Intel Xeon).", "r²SCAN single point with band energies, 2 runs (6 atoms, 135 k-points): 15 s (bands at 32 k-points) and 15 s (bands at 26 k-points) on 4 vCPUs (Intel Xeon).", "r²SCAN+SOC single point with band energies (6 atoms, 108 k-points, with a search for the band edges over many further k-points): 15 s on 16 vCPUs (Intel Xeon).", "Together these used 19 vCPU-minutes.", "Of these, the runs added for a study of the band edges with spin–orbit coupling (methods run: r²SCAN, r²SCAN+SOC) used 9.5 vCPU-minutes.", "A calculation may also rest on runs that weren't added for it."]}}